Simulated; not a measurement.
{"property": "core-level binding energies and their shifts (XPS)", "surface": "bare α-Al₂O₃(0001)", "species": "HfI4 (hafnium tetraiodide), after a reaction on the surface. It is split into HfI3 (bonded to the surface's Al and O) and I (bonded to the surface's Al). Within the adsorbate 1 Hf–I bond opened.", "structure_from": "r²SCAN+rVV10 in our DFT code relaxed it, after a search with a learned potential. That search was for the whole adsorbate and met this product on the way, so other products may lie lower, and the barrier to it wasn't calculated. In that functional it lies at -5.23 eV from the clean slab and the free adsorbate.", "series": ["Core levels of the products of the adsorption of compounds of Hf on bare α-Al₂O₃(0001), changing the ligands", "Core levels of the products of the adsorption of the compounds MI4 on bare α-Al₂O₃(0001), changing the central atom M", "Core levels of the products of the adsorption of HfI4 on bare oxides, changing the oxide", "Core levels of the products of the adsorption of HfI4 on α-Al₂O₃(0001), changing how the surface is ended"], "slab": "The slab was cut from the bulk crystal, with 4 Al–O₃–Al layers, of which the lowest is held. Its back is bare and relaxed. Here its cell has 56 Al, 84 O, Hf and 4 I in all, on 1.37 nm², which makes 0.73 of the added species per nm².", "definition": "A binding energy is the energy that takes one electron out of that atom's core shell, with the other electrons relaxed and the nuclei held, as in the main line of an X-ray photoelectron spectrum (XPS). It counts from the clean face's vacuum level, with the substrate's own lines held where they are on the clean face, as spectra are aligned in practice. A measured spectrum counts from the sample's Fermi level, and so lies several eV lower, so it's the distances between the lines here, the substrate's included, that compare with one. A shift is this line less the other, so that a positive one is a higher binding energy. Its initial-state part is the change in the depth of the shell's Kohn–Sham level without a hole, and its final-state part is the rest, which is negative where the hole is better screened. Satellites, multiplets and vibrations are left out.", "method": "Plane-wave PAW DFT in VASP 6.6.1, in r²SCAN, HSE06 and PBEsol, all on that one structure, with a cutoff of 450 eV, real-space projectors, Gaussian smearing of 0.05 eV, the Γ point, and the Coulomb kernel cut off across the vacuum. The PAW files are Al_GW, O, Hf_sv_GW and I. Each energy is the difference of two self-consistent total energies, with and without the hole (ΔSCF). The hole is spherical and has no spin, and the rest of the core is frozen. The runs have no spin. The electron leaves the slab. Our own classical correction turns the thin slab, with a hole in every cell, into a thick solid with one hole. It treats the hole as a charge in a layered dielectric (after Komsa and Pasquarello, Phys. Rev. Lett. 110, 095505, 2013), whose permittivity is the slab's own answer to a field in r²SCAN. With a hole the bands' fillings are held, with few or no empty bands, so VASP's warnings of too few bands and of their order are expected. The energy is minimised until a step gains under 3 meV, or for at most 16 steps (twice, if those still gain over 30), in PBEsol from the ground state's orbitals, and then in each other functional from the last one's. That aims at the state which grows out of the ground state, though where the hole pulls an empty level down, electrons can drift into it. Charges are Bader's, from critic2, and count the hole's own. They're only a rough guide to a shift, since a hole makes its atom's basin swell, and the border between two atoms of one element moves easily. So a species' gain of Bader electrons overstates what the hole draws from the slab, most of all where its atom is bonded to the surface. A bond here is a distance within about 0.4 Å of the sum of two covalent radii.", "scale": "The calculation gives only differences, so each functional is made to match one measured line of each element, which no shift depends on: Hf 4f7/2 at 14.2 eV from the Fermi level in hafnium (as given by the X-Ray Data Booklet), with HSE06 made to match r²SCAN on HfCl4 gas instead; I 3d5/2 at 627.56 eV in HI gas (as given by Beach, 1985); O 1s at 539.9 eV in H2O gas (as given by Ozaki et al., 2016); Al 2p3/2 at 72.7 eV from the Fermi level in aluminium (as given by Preobrajenski et al., 2021), with HSE06 made to match r²SCAN on AlCl3 gas instead. ", "known_errors": "Our lab check was on OH, water and small molecules on oxides, half of them on TiO₂. r²SCAN missed 14 measured shifts between two lines of one element in one sample by 0.30 eV on average, or 11% of their mean size (HSE06 by 0.31 eV and PBEsol by 0.29 eV), and by 1.1 at most, and had the right sign in 14 of the 14 of 0.2 eV or more. It missed 4 distances between lines of unlike elements by 0.34 eV on average, or 0.16% (HSE06 by 0.26 eV and PBEsol by 0.53 eV), and by 0.5 at most. That met our own marks. It had no case like this one, with such a species on this sort of substrate, so these values' errors may be larger. A transition metal's own line in a compound is less sure: r²SCAN missed 6 measured shifts of Ti, Cr, Fe and Co between gases by 0.45 eV on average, or 18% (HSE06 by 0.30 eV). The scale of Hf and Al is set in a metallic crystal, and carries over to other materials less well. On such scales r²SCAN's binding energies of gases were off from measurements by -0.1 to +0.1 eV for Sn, -1.2 to -0.3 eV for Ti, -1.1 to -0.3 eV for Cr, +0.3 to +0.4 eV for Fe and +0.2 to +0.9 eV for Co (at most 0.3%), and no other element was tested. A distance between such a line and another element's has that error too, and shifts between like compounds should be surer. On the molecules by which we chose the PAW files, r²SCAN's shifts differed on average from those of all-electron PySCF, whose whole core relaxes, by 0.04 eV for Hf (2%; 3 molecules; 0.25 eV in the final-state part alone), 0.05 eV for I (1%; 3 molecules; 0.32 eV in the final-state part alone), 0.03 eV for O (2%; 8 molecules; 0.05 eV in the final-state part alone) and 0.15 eV for Al (6%; 6 molecules; 0.09 eV in the final-state part alone). In tests on a few insulators and semiconductors, a line moved by 0.03 eV on average and 0.16 at most with the holes twice as far apart, at the same coverage (21 holes, in PBEsol); by 0.03 eV on average and 0.10 at most with a thicker slab (9 holes, in PBEsol); by 0.01 eV on average and 0.08 at most with a finer k-mesh (15 holes, in PBEsol); by 0.03 eV on average and 0.13 at most with a cutoff of 600 eV and exact projectors (9 holes, in r²SCAN). Between our thin slabs of one compound, the distance of the substrate's own lines from each other varies by up to about 0.4 eV (0.7 in SrTiO₃). No shift of a surface species from a free molecule was checked against measurements, and such a one also has the error of the face's vacuum level. The lines are for this coverage, and include the field of the species in the other cells. In three PBEsol tests outside metals, a quarter of the coverage moved a line by 0.14 to 0.37 eV, or 14 to 27% of the species' change to the vacuum level. A line also depends on its structure: bonds 0.02 Å shorter moved one molecule's Hf 4f by 0.22 eV.", "substrate": {"about": "Its own lines are of a hole on one atom near the clean slab's middle, which is only 3 Å under its outermost atoms, moved by their initial-state shifts to the mean of that element's atoms there.", "binding_energy_eV": {"Al 2p3/2": {"r²SCAN": 78.69, "HSE06": 78.57, "PBEsol": 78.47}, "O 1s": {"r²SCAN": 535.34, "HSE06": 535.24, "PBEsol": 535.46}}, "electronic_permittivity_in_the_slab's_middle_in_r²SCAN": 3.2, "change_of_the_vacuum_level_from_the_clean_face's_in_r²SCAN_eV": 0.44}, "lines": [{"line": "Hf 4f7/2", "atom": "Hf1", "which_is": "Hf in HfI3, bonded to 3 I, and to 3 O of the surface", "atoms_like_it_with_itself": 1, "bond_lengths_ang": {"I": [2.9, 2.9, 2.91], "surface O": [2.03, 2.04, 2.04]}, "height_over_the_clean_face's_outermost_heavy_atom_ang": 1.4, "doubt": "Its energy was slow to settle, probably as electrons drifted into a level that the hole pulls down. So every functional's value may include some or all of that transfer, and a measured line may be split, or lie higher. ", "binding_energy_eV": {"r²SCAN": 22.79, "HSE06": 22.87, "PBEsol": 22.38}, "shifts": [{"from": "free HfI4's Hf bonded to 4 I", "eV": {"r²SCAN": -0.5, "HSE06": -0.46, "PBEsol": -0.58}, "initial-state_part_in_r²SCAN_eV": 0.06, "final-state_part_in_r²SCAN_eV": -0.56}], "in_r²SCAN": {"bader_charge_without_and_with_the_hole_e": [2.37, 2.27], "species'_gain_of_bader_electrons_with_the_hole": 0.44, "correction_for_the_hole's_images_already_included_eV": 2.41}}, {"line": "I 3d5/2", "atom": "I2", "which_is": "I in HfI3, bonded to Hf, and to Al of the surface", "atoms_like_it_with_itself": 3, "bond_lengths_ang": {"Hf": [2.9], "surface Al": [2.65]}, "height_over_the_clean_face's_outermost_heavy_atom_ang": 3.0, "binding_energy_eV": {"r²SCAN": 625.67, "HSE06": 625.71, "PBEsol": 625.68}, "shifts": [{"from": "free HfI4's I bonded to Hf", "eV": {"r²SCAN": -0.63, "HSE06": -0.63, "PBEsol": -0.64}, "initial-state_part_in_r²SCAN_eV": 0.06, "final-state_part_in_r²SCAN_eV": -0.69}], "in_r²SCAN": {"bader_charge_without_and_with_the_hole_e": [-0.63, 0.07], "species'_gain_of_bader_electrons_with_the_hole": 0.22, "correction_for_the_hole's_images_already_included_eV": 2.47}}, {"line": "I 3d5/2", "atom": "I3", "which_is": "I, bonded to Al of the surface", "atoms_like_it_with_itself": 1, "bond_lengths_ang": {"surface Al": [2.55]}, "height_over_the_clean_face's_outermost_heavy_atom_ang": 3.0, "binding_energy_eV": {"r²SCAN": 623.64, "HSE06": 623.63, "PBEsol": 623.71}, "shifts": [{"from": "free HfI4's I bonded to Hf", "eV": {"r²SCAN": -2.66, "HSE06": -2.71, "PBEsol": -2.61}, "initial-state_part_in_r²SCAN_eV": -2.27, "final-state_part_in_r²SCAN_eV": -0.39}], "in_r²SCAN": {"bader_charge_without_and_with_the_hole_e": [-0.8, 0.04], "species'_gain_of_bader_electrons_with_the_hole": 0.16, "correction_for_the_hole's_images_already_included_eV": 2.52}}, {"line": "O 1s", "atom": "O4", "which_is": "surface O bonded to 3 Al, and to Hf of the species", "atoms_like_it_with_itself": 3, "bond_lengths_ang": {"Al": [1.82, 1.95, 2.18], "species Hf": [2.04]}, "height_over_the_clean_face's_outermost_heavy_atom_ang": 0.0, "binding_energy_eV": {"r²SCAN": 536.73, "HSE06": 536.68, "PBEsol": 536.79}, "shifts": [{"from": "the substrate's own line", "eV": {"r²SCAN": 1.39, "HSE06": 1.45, "PBEsol": 1.33}, "initial-state_part_in_r²SCAN_eV": 1.76, "final-state_part_in_r²SCAN_eV": -0.37}], "in_r²SCAN": {"bader_charge_without_and_with_the_hole_e": [-1.54, -0.92], "correction_for_the_hole's_images_already_included_eV": 2.33}}, {"line": "Al 2p3/2", "atom": "Al5", "which_is": "surface Al bonded to 3 O, and to I of the species", "atoms_like_it_with_itself": 1, "bond_lengths_ang": {"O": [1.75, 1.75, 1.76], "species I": [2.55]}, "height_over_the_clean_face's_outermost_heavy_atom_ang": 0.5, "binding_energy_eV": {"r²SCAN": 77.78, "HSE06": 77.71, "PBEsol": 77.68}, "shifts": [{"from": "the substrate's own line", "eV": {"r²SCAN": -0.91, "HSE06": -0.86, "PBEsol": -0.79}, "initial-state_part_in_r²SCAN_eV": -0.91, "final-state_part_in_r²SCAN_eV": 0.0}], "in_r²SCAN": {"bader_charge_without_and_with_the_hole_e": [2.44, 2.63], "correction_for_the_hole's_images_already_included_eV": 2.35}}, {"line": "Al 2p3/2", "atom": "Al6", "which_is": "surface Al bonded to 3 O, and to I of the species", "atoms_like_it_with_itself": 3, "bond_lengths_ang": {"O": [1.68, 1.7, 1.82], "species I": [2.65]}, "height_over_the_clean_face's_outermost_heavy_atom_ang": 0.4, "binding_energy_eV": {"r²SCAN": 79.05, "HSE06": 79.0, "PBEsol": 78.89}, "shifts": [{"from": "the substrate's own line", "eV": {"r²SCAN": 0.36, "HSE06": 0.43, "PBEsol": 0.42}, "initial-state_part_in_r²SCAN_eV": 0.37, "final-state_part_in_r²SCAN_eV": -0.01}], "in_r²SCAN": {"bader_charge_without_and_with_the_hole_e": [2.44, 2.69], "correction_for_the_hole's_images_already_included_eV": 2.33}}], "agreement_of_the_functionals": {"shifts_whose_sign_they_agree_on": 6, "shifts_whose_sign_they_disagree_on": 0, "their_mean_span": "0.09 eV, or 9% of the shifts' mean size"}, "clean_face's_top_atoms'_binding_energies_in_r²SCAN_eV": ["Al bonded to 3 O, 0.0 Å deep: 79.04", "O bonded to 3 Al, 0.1 Å deep: 535.48", "Al bonded to 6 O, 1.0 Å deep: 78.19", "Al bonded to 6 O, 1.3 Å deep: 78.65"], "structure": {"about": "In Å, with z along the outward normal. The atoms with lines are numbered, and the rest of the species and the slab's nearest atoms follow.", "cell_ang": [[12.576, 0.0, 0.0], [-6.288, 10.891, 0.0], [0.0, 0.0, 20.0]], "atoms": ["Hf1 0.00 0.00 0.00", "I2 2.37 0.51 1.58", "I3 3.53 -4.16 1.65", "O4 -0.30 1.46 -1.39", "Al5 3.58 -4.13 -0.90", "Al6 -0.92 -2.75 -1.01", "I -0.70 -2.32 1.59", "I -1.64 1.80 1.59", "O -2.22 -3.68 -1.53", "O 0.64 -3.13 -1.56", "O 5.10 -4.71 -1.55", "O 2.32 -5.14 -1.57", "O 3.31 -2.51 -1.53", "O -1.11 -0.98 -1.39", "Al -1.93 2.18 -1.01", "Al 0.89 2.62 -2.40", "O 1.40 -0.46 -1.41", "Al 0.01 0.00 -2.98", "Al 2.84 0.58 -1.02", "O 1.17 1.16 -3.67", "O -0.50 3.05 -3.63", "O 0.48 4.10 -1.49", "O 2.39 2.14 -1.55", "O -3.04 1.02 -1.55", "O -1.57 0.45 -3.66", "O -2.09 3.77 -1.53", "Al -1.81 -5.19 -2.40", "O -0.29 -5.58 -1.50", "O -0.69 -4.23 -3.67", "Al 1.83 -2.12 -2.40", "Al 2.69 -6.67 -2.39", "Al 6.24 -3.63 -2.36"]}, "run_times": ["the ground state of a slab in VASP, in PBEsol and then r²SCAN and then HSE06, with its answer to a field (145 atoms): 1,514 s on 16 vCPUs (Intel Xeon).", "a core hole of a slab in VASP, in PBEsol and then r²SCAN and then HSE06, 6 runs (145 atoms): 1,368 to 2,076 s each on 16 vCPUs (AMD EPYC)."]}